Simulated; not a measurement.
{"formula": "Ba3Bi2", "space_group": "R-3c", "property": "spin–orbit splittings at the band edges", "method": {"name": "r²SCAN with spin–orbit coupling", "program": "dft", "known_error": "In our tests on 11 semiconductors with no atom heavier than tellurium, r²SCAN's split-off energies were typically 5% under the measured ones (in Carrier and Wei, arXiv:cond-mat/0403409), while its gaps are usually too narrow, and its spin splittings have had only one test against measurement (Sakano et al., arXiv:1205.3005)."}, "notes": ["The bands, and so the gap, were made self-consistent with spin–orbit coupling, with no atom moved.", "The crystal has an inversion, which with time reversal keeps every level twofold, so no band's spins are split.", "Coordinates of k are in the reciprocal axes of the conventional cell.", "The remaining notes are on the crystal's structure and ground state.", "The ground state's two gaps alone don't show whether spin–orbit coupling has inverted the bands.", "Without spin–orbit coupling, the gap in r²SCAN+rVV10 of a compound of Pb, Bi or Po can be far wider than the real one, as it is in PbTe and Bi₂Te₃.", "With spin–orbit coupling a gap in r²SCAN+rVV10 is usually too narrow, unless the bands are inverted, so it needn't be nearer the real one than the gap without."], "caution": "Some of these results are doubtful; see the notes after them.", "values": {"r²SCAN_gap_without_the_coupling_eV": 0.96, "r²SCAN_gap_with_the_coupling_eV": 0.67, "valence_top_at": "zone-boundary point k = (0, 0.5, 1)", "conduction_bottom_at": "Γ", "valence_spin_splitting_meV": 0, "valence_spin_splitting_coefficient_α_eV_Å": 0, "conduction_spin_splitting_meV": 0, "conduction_spin_splitting_coefficient_α_eV_Å": 0}, "structure": {"cell": {"a": 8.956, "c": 22.99}, "sites": [["Ba", "18e", 0.2909, 0, 0.25], ["Bi", "12c", 0, 0, 0.1431]], "relaxed_in": "r²SCAN+rVV10", "starting_structure": "a calculated one from the Alexandria database"}, "ground_state": {"method": "r²SCAN+rVV10", "program": "dft", "energy_above_hull_meV_per_atom": 108, "magnetic_order": "none"}, "notes_on_the_results": {"notes": ["In so narrow a gap the coupling may have inverted the bands, which this calculation doesn't check.", "Without the coupling, neither edge is a threefold level that lies clear of the other bands, so no split-off energy is given.", "The remaining notes are on the crystal's structure and ground state.", "The crystal lies 108 meV per atom above another structure of this formula, one built by analogy with a form of Ba₃P₂, in space group I-42d."]}, "run_times": {"this_property": ["r²SCAN single point, 2 runs (10 atoms): 11 s (16 k-points) and 21 s (108 k-points) on 4 vCPUs (Intel Xeon).", "r²SCAN single point with band energies, 2 runs (10 atoms, 50 k-points): 25 s (bands at 17 k-points) and 37 s (bands at 32 k-points) on 4 vCPUs (Intel Xeon).", "r²SCAN+SOC single point with band energies (10 atoms, 3×3×3 k-mesh, with a search for the band edges over many further k-points): 12 s on 16 vCPUs (Intel Xeon).", "Together these used 9.5 vCPU-minutes."]}}